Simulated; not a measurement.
{"formula": "Ir6Zn5Ga", "space_group": "Immm", "property": "plasma frequency and Fermi velocity", "method": {"name": "r²SCAN", "program": "The DFT code and BoltzTraP2 26.3.1", "known_error": "In our tests on 28 metals, its plasma frequencies missed the measured ones by 13% in the median and were mostly too high, most of all in the magnets Fe and FeSn, at 1.7 and 2.6 times the measured."}, "notes": ["BoltzTraP2 interpolated the bands from 12926 irreducible k-points. The sums over the Fermi surface are at 300 K, without spin–orbit coupling. The plasma frequency is Drude's, unscreened. All electrons are taken to have one mean free path λ, which isn't calculated. Correlations that make electrons heavier are left out."], "structure": {"cell": {"a": 4.249, "b": 6.012, "c": 12.748}, "sites": [["Ir", "4g", 0, 0.2534, 0], ["Ir", "8l", 0, 0.2483, 0.3348], ["Zn", "2b", 0, 0.5, 0.5], ["Zn", "4i", 0, 0, 0.1665], ["Zn", "4j", 0.5, 0, 0.3304], ["Ga", "2c", 0.5, 0.5, 0]], "relaxed_in": "r²SCAN", "starting_structure": "a calculated one from the Alexandria database"}, "values": {"plasma_frequency_eV": 7.09, "rms_fermi_velocity_1e5_m_per_s": 7.54, "resistivity_times_mean_free_path_1e-16_ohm_m2": 8.42, "lowest_plasma_frequency_eV": 6.88, "highest_plasma_frequency_eV": 7.37, "resistivity_times_mean_free_path_along_best_axis_1e-16_ohm_m2": 8.03, "resistivity_times_mean_free_path_along_worst_axis_1e-16_ohm_m2": 8.76}, "ground_state": {"method": "r²SCAN", "program": "dft", "energy_above_hull_meV_per_atom": 37, "magnetic_order": "none"}, "notes_on_the_results": {"notes": ["The plasma frequency is 7.37 eV along a, 7.02 along b and 6.88 along c, with a root mean square of 7.09. On their own k-mesh, these sums have 0.46 states per eV and atom at the Fermi level.", "The resistivity times λ is 8.03 × 10⁻¹⁶ Ω m² along a, 8.50 along b and 8.76 along c, with a harmonic mean of 8.42."]}, "run_times": {"this_property": ["r²SCAN single point with band energies, 25 runs (12 atoms, 243 k-points): from 10 s (bands at 93 k-points) to 48 s (bands at 1,175 k-points) on 16 vCPUs, summing to 11 min.", "BoltzTraP2, band interpolation and Boltzmann transport, 4 runs (12 atoms): from 15 s (9 bands, 93 irreducible k-points) to 23 s (10 bands, 1,455 irreducible k-points) on 4 vCPUs (Intel Xeon), summing to 71 s.", "BoltzTraP2, band interpolation and Boltzmann transport, 2 runs (12 atoms, 10 bands): 75 s (4,232 irreducible k-points) and 11 min (12,926 irreducible k-points) on 32 vCPUs (Intel Xeon).", "Together these used 9.4 vCPU-hours."]}}